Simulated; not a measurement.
{"material": "amorphous Si₈₉Zr₁₁ oxynitride with 45% N", "family": "silicate glasses and oxynitrides", "design": {"base": "Si", "second": "Zr", "second_percent": 11, "third": null, "third_percent": 0, "fourth": null, "fourth_percent": 0, "nitrogen": 45}, "nominal_atomic_percent": {"N": 27.91, "O": 34.11, "Si": 33.81, "Zr": 4.18}, "method": "One cell of this glass, which learned potentials quenched from the melt and DFT then relaxed. One cell's values scatter about the glass's. Springs kept the hot anions from pairing. So fast a quench leaves more disorder than a real glass has, and the composition may really crystallise or unmix. VASP then calculated the cells in r²SCAN+rVV10 at one k-point, without spin. A cell counts as relaxed if no force is over 0.15 eV/Å. A learned potential proposes how the ions follow a strain or a field, and directions in which it slides are pinned. That can leave one cell's modulus a fifth too high. The moduli are Voigt's averages, an upper bound. Neighbours are counted within 1.32 times the cation's usual distance to its three nearest anions, and their means are over the cations. The mean bond length averages each kind of bond's median. The formation energy is from the elements' crystals and molecules, whose runs had their own cutoff and k-meshes, with no correction. The electrons' responses are plain r²SCAN's. The spectrum is of independent electrons on a finer mesh, with the empty bands raised by HSE06's shift. Tauc's line is fitted where α is 30,000 to 200,000 per cm, and no gap is given where it ends well below the cells' lowest transitions. The index is at 633 nm, from ε∞ in a finite field, with that spectrum's dispersion.", "check_against_measurements": {"summary": "Against measurements on dense films and bulk glasses of oxides and oxynitrides, this method's mean error, and its root-mean-square error in a change, were: density 1% low and 5% (45 cases); Young's modulus 18% low and 21% (29 cases); index 1% high and 3% (34 cases); dielectric constant κ 3% low and 37% (76 cases); Tauc gap 13% low and 23% (31 cases, and 1 with no value). Over amorphous materials of all sorts, they were 1% high and 2% for 50 bond lengths, and 1% high and 13% for 53 coordination numbers. No formation energy or thermal conductivity was compared.", "properties": {"density": {"bar": "met", "least_change_taken_as_resolved": "12%"}, "Young's modulus": {"bar": "missed, with an error in a change of 21% (23% among films), against a bar of 11% and 64% for predicting no change", "least_change_taken_as_resolved": "26%"}, "refractive index": {"bar": "missed, with an error in a change of 4.1% among films, against a bar of 3.5% and 19% for predicting no change", "least_change_taken_as_resolved": "7%"}, "dielectric constant κ": {"bar": "missed, with an error in a change of 37% (45% among films), against a bar of 15% and 90% for predicting no change", "least_change_taken_as_resolved": "57%"}, "Tauc gap": {"bar": "missed, with an error in a change of 23%, against a bar of 9% and 39% for predicting no change", "least_change_taken_as_resolved": "26%"}, "mean bond length": {"bar": "missed, with an error in a change of 2.7% among films, against a bar of 2% and 22% for predicting no change", "least_change_taken_as_resolved": "4%"}, "mean coordination number": {"bar": "missed, with an error in a change of 13% (15% among films), against a bar of 10% and 69% for predicting no change", "least_change_taken_as_resolved": "17%"}}}, "atoms_in_the_cell": {"N": 28, "O": 34, "Si": 34, "Zr": 4}, "density_g_per_cm3": 2.934, "youngs_modulus_gpa": 122.775, "mean_coordination": 4.158, "mean_bond_length_angstrom": 1.732, "formation_energy_ev_per_atom": -2.084, "static_dielectric_constant": 6.716, "refractive_index": 1.802, "tauc_gap_ev": 4.075, "bulk_modulus_gpa": 84.132, "shear_modulus_gpa": 48.845, "electronic_dielectric_constant": 3.161, "hse06_gap_between_levels_at_gamma_ev": 3.5, "failures": [], "structure_from_the_learned_potential": {"cubic_cell_side_angstrom": 10.871, "positions_angstrom": {"N": [[6.601, 7.888, 7.39], [8.045, 5.502, 1.292], [2.976, 10.725, 1.472], [5.813, 5.644, 5.885], [0.829, 9.876, 6.255], [7.028, 10.116, 8.824], [6.499, 1.458, 7.416], [6.236, 2.019, 9.832], [0.513, 7.609, 7.693], [3.36, 2.051, 3.402], [9.903, 7.011, 3.137], [1.002, 9.157, 2.869], [10.081, 0.849, 6.048], [5.224, 1.253, 4.795], [9.493, 9.537, 4.238], [3.45, 5.171, 4.58], [1.628, 5.218, 6.435], [2.037, 1.55, 5.415], [3.925, 1.044, 8.94], [1.589, 1.086, 7.939], [9.105, 9.155, 7.098], [8.885, 6.87, 8.714], [7.106, 5.238, 8.354], [3.839, 10.561, 6.372], [5.15, 1.858, 1.704], [10.321, 1.091, 3.258], [2.878, 7.863, 6.16], [3.412, 10.01, 4.073]], "O": [[4.634, 5.911, 8.469], [3.412, 8.098, 2.136], [2.305, 8.431, 10.702], [7.786, 1.494, 4.848], [5.688, 3.714, 3.816], [8.81, 1.303, 9.233], [8.996, 3.519, 7.776], [1.32, 6.678, 1.624], [4.936, 3.5, 7.592], [6.583, 7.532, 10.091], [10.062, 9.257, 9.584], [2.051, 6.126, 9.069], [5.641, 4.272, 0.497], [5.179, 9.515, 10.799], [9.608, 7.618, 0.544], [2.573, 9.532, 8.368], [8.922, 4.034, 10.083], [0.143, 2.645, 9.613], [3.737, 6.255, 0.189], [1.417, 6.833, 4.254], [5.256, 8.259, 5.086], [3.279, 3.96, 9.596], [7.745, 7.886, 2.469], [9.709, 3.184, 4.328], [1.084, 3.549, 3.141], [10.025, 10.155, 1.348], [7.779, 7.434, 5.038], [5.542, 6.087, 3.059], [7.855, 9.584, 0.321], [6.941, 10.205, 5.991], [9.994, 3.483, 1.576], [7.612, 2.766, 1.138], [10.608, 5.131, 8.438], [2.49, 2.149, 0.593]], "Si": [[5.233, 2.101, 8.41], [5.082, 2.27, 3.424], [6.34, 7.288, 5.805], [9.386, 1.621, 4.709], [8.934, 5.082, 8.5], [0.906, 0.762, 6.424], [6.1, 2.665, 0.541], [3.891, 9.089, 5.448], [9.439, 9.197, 0.205], [0.979, 5.932, 7.83], [10.009, 9.957, 5.887], [3.396, 1.497, 1.763], [3.455, 5.541, 9.519], [0.686, 7.421, 2.977], [8.69, 8.05, 3.865], [6.569, 0.92, 5.779], [7.265, 0.963, 8.881], [10.55, 2.808, 2.939], [3.041, 0.184, 7.752], [6.637, 9.223, 10.224], [7.195, 6.906, 8.649], [2.637, 7.308, 0.927], [8.645, 3.978, 0.867], [5.105, 5.143, 4.349], [7.414, 9.396, 7.304], [5.635, 4.976, 7.51], [10.495, 10.267, 2.913], [2.692, 9.524, 2.654], [8.889, 6.874, 1.771], [3.51, 0.72, 4.845], [9.529, 2.738, 9.088], [1.695, 8.687, 7.127], [2.438, 6.319, 5.41], [9.905, 8.191, 8.311]], "Zr": [[2.086, 2.403, 9.553], [5.995, 6.036, 1.188], [2.101, 3.536, 4.785], [3.36, 10.063, 10.444]]}}, "structure_relaxed_by_dft": {"cubic_cell_side_angstrom": 10.849, "positions_angstrom": {"N": [[6.567, 7.883, 7.365], [8.029, 5.495, 1.281], [2.942, 10.709, 1.468], [5.803, 5.632, 5.858], [0.825, 9.839, 6.263], [7.005, 10.097, 8.803], [6.483, 1.469, 7.399], [6.222, 2.053, 9.799], [0.537, 7.573, 7.723], [3.348, 2.012, 3.41], [9.887, 6.996, 3.141], [0.997, 9.133, 2.862], [10.065, 0.838, 6.047], [5.229, 1.255, 4.777], [9.466, 9.526, 4.214], [3.446, 5.125, 4.595], [1.603, 5.2, 6.417], [2.029, 1.56, 5.426], [3.928, 1.038, 8.935], [1.59, 1.059, 7.946], [9.089, 9.111, 7.076], [8.844, 6.86, 8.706], [7.056, 5.23, 8.342], [3.841, 10.554, 6.354], [5.101, 1.888, 1.676], [10.308, 1.099, 3.256], [2.896, 7.835, 6.169], [3.394, 9.986, 4.07]], "O": [[4.589, 5.903, 8.425], [3.407, 8.082, 2.115], [2.303, 8.4, 10.653], [7.791, 1.543, 4.836], [5.682, 3.708, 3.785], [8.792, 1.288, 9.232], [8.927, 3.493, 7.748], [1.316, 6.654, 1.62], [4.895, 3.487, 7.517], [6.54, 7.53, 10.08], [10.046, 9.254, 9.551], [2.006, 5.941, 9.093], [5.655, 4.309, 0.499], [5.18, 9.557, 10.813], [9.616, 7.617, 0.547], [2.598, 9.501, 8.346], [8.888, 4.012, 10.06], [0.147, 2.664, 9.554], [3.734, 6.237, 0.18], [1.439, 6.814, 4.247], [5.251, 8.249, 5.053], [3.429, 3.882, 9.641], [7.725, 7.86, 2.445], [9.801, 3.193, 4.367], [1.133, 3.539, 3.081], [10.046, 10.17, 1.315], [7.765, 7.409, 5.019], [5.519, 6.099, 3.061], [7.85, 9.563, 0.332], [6.965, 10.213, 5.972], [9.962, 3.49, 1.589], [7.586, 2.753, 1.144], [10.53, 5.105, 8.378], [2.427, 2.151, 0.606]], "Si": [[5.209, 2.116, 8.387], [5.067, 2.263, 3.406], [6.326, 7.273, 5.782], [9.394, 1.635, 4.717], [8.865, 5.066, 8.475], [0.906, 0.741, 6.433], [6.073, 2.689, 0.533], [3.891, 9.073, 5.437], [9.436, 9.195, 0.198], [0.953, 5.886, 7.823], [9.985, 9.923, 5.872], [3.364, 1.501, 1.762], [3.468, 5.473, 9.519], [0.69, 7.405, 2.978], [8.666, 8.035, 3.848], [6.57, 0.945, 5.761], [7.242, 0.973, 8.868], [10.568, 2.807, 2.923], [3.057, 0.18, 7.745], [6.62, 9.225, 10.216], [7.152, 6.902, 8.63], [2.628, 7.283, 0.912], [8.612, 3.968, 0.866], [5.093, 5.128, 4.329], [7.4, 9.381, 7.283], [5.602, 4.965, 7.47], [10.479, 10.253, 2.894], [2.684, 9.506, 2.644], [8.892, 6.853, 1.763], [3.505, 0.729, 4.829], [9.497, 2.728, 9.055], [1.706, 8.653, 7.13], [2.449, 6.299, 5.409], [9.888, 8.164, 8.302]], "Zr": [[2.084, 2.418, 9.536], [5.991, 6.078, 1.188], [2.035, 3.545, 4.809], [3.34, 10.055, 10.424]]}}, "run_times": ["melt and quench on the learned potential PET-MAD-S 1.6 (with VASP's single points, to correct its pressure), 6 runs (100 atoms): 5,027 to 7,615 s each on 4 vCPUs (AMD EPYC).", "r²SCAN+rVV10 relaxation in VASP, 6 runs (100 atoms): 261 to 478 s each on 16 vCPUs (AMD EPYC, Intel Xeon).", "r²SCAN response to a field in VASP, 4 runs (100 atoms): 1,221 to 2,014 s each on 16 vCPUs (AMD EPYC).", "r²SCAN+rVV10 force constants in VASP, 4 runs (100 atoms): 396 to 745 s each on 16 vCPUs (AMD EPYC).", "r²SCAN+rVV10 elastic constants in VASP, 6 runs (100 atoms): 489 to 1,071 s each on 16 vCPUs (AMD EPYC, Intel Xeon).", "HSE06 levels in VASP, 4 runs (100 atoms): 92 to 197 s each on 16 vCPUs (AMD EPYC, Intel Xeon).", "r²SCAN optical spectrum in VASP, 4 runs (100 atoms): 380 to 681 s each on 16 vCPUs (AMD EPYC, Intel Xeon)."]}